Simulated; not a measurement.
{"fragment": "TiCl4", "formula": "TiCl4", "face": "Ti₅Si₃(0001)", "about": "Part of a network of reactions for the thermal atomic layer deposition of Ti5Si3 on itself. The slab was cut from the crystal at rev-vdW-DF2's lattice (a = 7.444, c = 5.105 Å), and is 7.7 Å thick, with its lowest 53% of atoms held and Si and Ti outermost. In rev-vdW-DF2 it had the lowest surface energy of 13 endings of 3 low-index faces that aren't polar, each in its smallest cell, at chemical potentials midway between those of the film's equilibria with its two neighbouring solids. It's a magnet in rev-vdW-DF2, with up to 0.3 μB on an atom, and the learned potentials that proposed its structures take no spin. In rev-vdW-DF2's tests of this slab with Cl, CO and an adatom, a finer k-mesh than the energies' moved an energy of adsorption by up to 0.005 eV (0.2%), and more held layers by 0.08 eV (3.8%), where the percentages are of those energies' mean size. The moments lie in the slab's held underside, and the calculated crystal has none. They vary by a few μB a cell with the method and the k-mesh, at little cost in energy. r²SCAN+rVV10 would make the clean slab a stronger magnet, and 10 meV an atom lower than without spin, but that state isn't used.", "method": "Plane-wave PAW DFT. rev-vdW-DF2 made the structures and vibrations, from starts that learned potentials proposed, and r²SCAN+rVV10, optB88-vdW and RPBE are single points on those structures. optB88-vdW is close kin to rev-vdW-DF2, so their agreement shows little, and RPBE has no dispersion, so it binds large fragments too weakly. A star marks what is adsorbed. Each fragment is alone in its cell on a clean face, where a film that grows is crowded and rough. Energies are electronic, with no zero-point energy unless they say so. The slab is Ti54Si36, with its lowest 48 atoms held, in a cell of 1.44 nm² by 25 Å, with a dipole correction. Its k-mesh is 2×2 shifted for structures and 3×3 shifted for energies, which are extrapolated from a Gaussian smearing of 0.2 eV. Each energy had a search for lower electronic states. rev-vdW-DF2's also tested for a magnet, and the other methods have spin only where it found one. Free molecules and solids were relaxed in rev-vdW-DF2 too, in cells and meshes of their own, and each method has one cutoff for them and the slab. Atoms count as bonded within 1.22 times the sum of their covalent radii plus 0.1 Å, and hollows of different stacking aren't told apart. Wavenumbers are with the slab held still, so by the reduced mass the stretch of a bond to one of its atoms is too low, by up to about half where that atom is much the lighter.", "search": "The learned potential PET-MAD relaxed 112 starts, which were made by bringing the free molecule down onto the face, and as that could put its centre on the slab, 72 more that were docked. It then tried 96 changes to the lowest. Another learned potential relaxed 144 more starts. DFT relaxed 5 of the proposed structures.", "known_errors": ["Against 9 binding energies of H, O and small molecules on Ru, Rh and Ir, derived from measurements, the mean absolute error was 0.33 eV (29% of the mean size) in rev-vdW-DF2, 0.49 (43%) in r²SCAN+rVV10, 0.33 (29%) in optB88-vdW and 0.29 (25%) in RPBE. In rev-vdW-DF2, all of them were too strong. RPBE's error is mostly that of NH₃ and two alkanes, which it binds too weakly or not at all. In rev-vdW-DF2, 7 differences between them of over 0.2 eV (0.61 on average) were 25% off, and 100% had the right sign. So rev-vdW-DF2 missed our pass mark (0.2 eV and 25%, with differences under 50% off and 85% right in sign). Trends between faces are barely tested. No measured case had a halogen, a precursor or a large ligand, or was on Mo or a compound.", "In all 26 whole reactions that were checked against tabulated enthalpies (of metal halides, carbonyls and RuO₄), all four methods put the way from the gaseous precursor to the film too far uphill, by a mean 1.6 to 1.9 eV a molecule (47% to 57% of the mean size). Their spread doesn't show this error, and how it's shared among the steps is unknown.", "A random 75 early fragments were searched again, about three times as hard and from another seed. In rev-vdW-DF2 that found a state over 0.1 eV lower (3% of a mean formation energy) in 6 of them, by at most 0.8 eV. The larger ones among them had had about 50 to 65 starts on PET-MAD, where later ones have 112."], "first_starts_that_became_something_else_on_PET-MAD": {"TiCl3* + Cl*": 51, "TiCl2* + 2 Cl*": 2}, "adsorption_energy_eV": {"reaction": "TiCl4(g) → TiCl4*", "rev-vdW-DF2": -2.75, "r²SCAN+rVV10": -2.92, "optB88-vdW": -2.77, "RPBE": -1.37, "range": "1.55 eV, 63% of their mean size (0.17 eV without RPBE)", "signs": "agree"}, "formation_energy_eV": {"reaction": "Ti(solid) + 4 HCl(g) → TiCl4* + 2 H2(g)", "rev-vdW-DF2": -7.55, "r²SCAN+rVV10": -7.97, "optB88-vdW": -7.84, "RPBE": -6.04, "range": "1.93 eV, 26% of their mean size (0.42 eV without RPBE)", "signs": "agree"}, "desorption": {"about": "Whole, by detailed balance with an ideal gas, assuming that every collision sticks with no barrier, on 15 sites a nm². It may react sooner. The adsorbate's atoms vibrate harmonically on a rigid slab, with imaginary modes and those under 50 cm⁻¹ raised to that, which understates the entropy of what is loosely bound.", "°C": [200, 300, 400], "rev-vdW-DF2_zero_point_change_on_adsorbing_eV": 0.02, "free_energy_of_adsorption_at_10_Pa_eV": {"rev-vdW-DF2": [-1.44, -1.18, -0.92], "r²SCAN+rVV10": [-1.61, -1.35, -1.09], "optB88-vdW": [-1.46, -1.2, -0.94], "RPBE": [-0.06, 0.2, 0.46]}, "log10_rate_constant_per_s": {"rev-vdW-DF2": [-11.5, -6.6, -3.2], "r²SCAN+rVV10": [-13.4, -8.1, -4.5], "optB88-vdW": [-11.8, -6.8, -3.4], "RPBE": [3.1, 5.5, 7.1], "range": [16.5, 13.6, 11.6], "range_without_RPBE": [1.9, 1.5, 1.3]}}, "in_rev-vdW-DF2": {"bonded": "Ti to 1 Si and 2 Ti; Cl to 1 Ti (×3)", "bonds_to_the_slab_Å": {"Ti1–Si(s)": [2.56], "Ti1–Ti(s)": [3.31, 3.31], "Cl2–Ti(s)": [2.39], "Cl3–Ti(s)": [2.39], "Cl5–Ti(s)": [2.4]}, "own_bonds_Å": {"Ti1–Cl2": 2.35, "Ti1–Cl3": 2.35, "Ti1–Cl4": 2.28, "Ti1–Cl5": 2.41}, "bader_charge_e": -0.75, "bader_charges_e": {"Ti1": 1.67, "Cl2": -0.62, "Cl3": -0.62, "Cl4": -0.54, "Cl5": -0.64}, "work_function_eV": {"clean": 4.54, "with_it": 5.2}, "d_band_centre_of_the_bonded_atoms_when_clean_eV": 0.95, "moment_of_the_cell_μB": {"clean": 2.07, "with_it": 1.9}, "largest_move_of_a_slab_atom_Å": 0.3, "wavenumbers_cm-1": "47 60 66 67 82 124 130 146 233 245 247 262 324 331 377", "poses_and_their_eV_above_it_on_the_structures_mesh": [["Ti to 1 Si and 2 Ti; Cl to 1 Ti (×3)", 0.0], ["Ti to 3 Si and 4 Ti; Cl to 1 Ti (×3)", 0.04], ["Ti to 3 Ti; Cl to 1 Ti (×3)", 0.07], ["Ti to 1 Si and 2 Ti; Cl to 1 Ti (×3)", 0.08]], "structure_Å": "Ti1 0.00 0.00 2.29; Cl2 -2.19 -0.85 2.37; Cl3 -0.36 2.32 2.37; Cl4 0.03 -0.02 4.57; Cl5 2.08 -1.20 2.44; Ti(s) -2.30 -0.61 -0.01; Ti(s) -0.62 2.30 -0.01; Si(s) 0.17 -0.10 -0.26; Ti(s) 2.42 -1.40 0.07"}, "doubts": ["Some of these results are doubtful; see the notes after them."], "notes_on_the_results": {"doubts": ["It has no spin in r²SCAN+rVV10, which would make the slab a stronger magnet. Its energy includes rev-vdW-DF2's change with spin less the clean slab's, of -0.01 eV.", "It had the program's warning on its electronic state: unconfirmed state.", "In DFT 1 of its 5 starts didn't stay whole, and the lowest of those became TiCl3* + Cl*, so this minimum may be a high and short-lived one, whose energy is no guide to how strongly the face binds it."]}, "run_times": ["a search for a fragment's poses with the learned potential PET-MAD (95 atoms): 1,214 s on 16 vCPUs (AMD EPYC).", "relaxations with a learned potential, and not DFT (95 atoms): 22 s on one shared H100.", "rev-vdW-DF2 relaxation of a slab, 6 runs (90 to 95 atoms): 360 to 1,312 s each on 16 vCPUs (AMD EPYC, AMD EPYC 9755, Intel Xeon).", "rev-vdW-DF2 single point on a slab, with a search for lower electronic states, 6 runs (90 to 95 atoms): 38 to 9,352 s each on 16 vCPUs (AMD EPYC, Intel Xeon).", "r²SCAN+rVV10 single point on a slab, with a search for lower electronic states, 2 runs (90 to 95 atoms): 267 to 334 s each on 16 vCPUs (AMD EPYC, Intel Xeon).", "optB88-vdW single point on a slab, with a search for lower electronic states, 2 runs (90 to 95 atoms): 889 to 2,460 s each on 16 vCPUs (AMD EPYC).", "RPBE single point on a slab, with a search for lower electronic states, 2 runs (90 to 95 atoms): 1,175 to 2,456 s each on 16 vCPUs (AMD EPYC, Intel Xeon).", "rev-vdW-DF2 force constants of an adsorbate by finite differences in the DFT code (95 atoms): 2,415 s on 16 vCPUs (Intel Xeon)."]}